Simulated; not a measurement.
{"formula": "LiIO3", "space_group": "Pna2_1", "property": "surface energy and band edges", "of": {"face": "(1 1 0)", "termination": "LiO, with Li at 0.21 Å beneath it as cut"}, "method": {"name": "r²SCAN on a slab, with HSE06 for the band edges that are marked so", "program": "dft", "known_error": "In our tests on ten faces, ionisation energies were on average 0.4 eV off in HSE06 and 0.8 in r²SCAN, and up to 1.1 and 1.7 too low (MgO), and seven faces' affinities 0.3 and 0.4 eV off on average, and up to 0.9 and 1.2; the surface energy is untested."}, "notes": ["The cut breaks 13.9 Li–O (2.02 to 2.10 Å) bonds per nm², for the two new faces together.", "The slab is bare and stoichiometric. A learned potential (PET-OMat) chose its cut and starting positions, from which r²SCAN relaxed it, with its middle held. A reconstruction may have been missed.", "The values leave out spin–orbit coupling.", "The remaining notes are on the crystal's structure and ground state.", "The gap in r²SCAN is typically 20 to 30% too narrow, by our tests."], "caution": "Some of these results are doubtful; see the notes after them.", "values": {"surface_energy_J_per_m2": 0.41, "ionisation_energy_eV": 7.05, "electron_affinity_eV": 2.78, "ionisation_energy_hse06_eV": 7.81, "electron_affinity_hse06_eV": 2.53, "gap_at_face_eV": 4.26, "tensile_surface_stress_averaged_over_directions_N_per_m": -0.3, "outer_atoms_move_out_from_slab_middle_A": {"Li": -0.41, "O": 0.17}}, "structure": {"cell": {"a": 9.383, "b": 5.813, "c": 5.224}, "sites": [["Li", "4a", 0.0182, 0.0813, 0], ["I", "4a", 0.1808, 0.5727, 0.0411], ["O", "4a", 0.0763, 0.3515, 0.1978], ["O", "4a", 0.1225, 0.8249, 0.2139], ["O", "4a", 0.1522, 0.0274, 0.7043]], "relaxed_in": "r²SCAN", "starting_structure": "a calculated one from the Materials Project", "slab": {"atoms": 100, "thickness_A": 24.7, "surface_cell": {"a": 5.22, "b": 11.04, "gamma": 90.0}}}, "ground_state": {"method": "r²SCAN", "program": "dft", "energy_above_hull_meV_per_atom": 0, "magnetic_order": "none"}, "notes_on_the_results": {"notes": ["The surface stress isn't converged with thickness: a thinner slab gives -0.5 N/m.", "Another cut of this face gives 0.47 J/m²."]}, "run_times": {"this_property": ["The learned potential PET-OMat, first guess at the structure, which DFT may not use (20 atoms): 13 s on 4 vCPUs (AMD EPYC).", "The learned potential PET-OMat, screening and relaxations of candidate slabs, 4 runs (at most 128 atoms): from 89 s (1 face) to 12 min (13 faces) on 16 vCPUs, summing to 18 min.", "r²SCAN relaxation in a fixed cell, 8 runs (cell with vacuum): from 22 s (40 atoms, 8 k-points, 6 steps) to 2.1 min (100 atoms, 8 k-points, 8 steps) on 16 vCPUs (AMD EPYC), summing to 6.9 min.", "r²SCAN single point, 10 runs (cell with vacuum): from 14 s (60 atoms, 6 k-points) to 38 s (100 atoms, 8 k-points) on 16 vCPUs (AMD EPYC), summing to 3.7 min.", "r²SCAN single point, 5 runs: from 16 s (20 atoms, 48 k-points) to 31 s (40 atoms, 6 k-points, cell with vacuum) on 4 vCPUs (AMD EPYC), summing to 1.9 min.", "r²SCAN single point with band energies, 4 runs (cell with vacuum): from 48 s (60 atoms, 12 k-points, bands at 22 k-points) to 92 s (100 atoms, 8 k-points, bands at 18 k-points) on 16 vCPUs (AMD EPYC), summing to 4.8 min.", "r²SCAN single point with band energies, 2 runs (20 atoms, bands at 1 k-point): 9 s (18 k-points) and 11 s (24 k-points) on 4 vCPUs (AMD EPYC).", "HSE06 single point with band energies (20 atoms, 18 k-points, bands at 3 k-points): 13 s on 16 vCPUs (AMD EPYC).", "HSE06 single point, 4 runs (cell with vacuum): from 48 s (40 atoms, 9 k-points) to 1.8 min (60 atoms, 6 k-points) on 16 vCPUs (AMD EPYC), summing to 5.4 min.", "Together these used 11 vCPU-hours.", "These runs were for 4 cuts of its faces together."]}}